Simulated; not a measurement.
{"formula": "In3Sn4Bi", "space_group": "Pmn2_1", "property": "electric field gradients and quadrupole couplings", "method": {"name": "r²SCAN", "program": "dft", "known_error": "In our tests on 74 crystals, 83 quadrupole couplings of various elements lay typically 10% from the measured ones, and within 25% four times in five, though small ones can be far off."}, "notes": ["The gradients are for atoms at rest. Vzz is the tensor's principal value of largest size. A coupling is the size of eQVzz/h, for the isotope's tabulated quadrupole moment Q (Stone, IAEA, INDC(NDS)-0833, 2021, and for Bi arXiv:2503.19488). A site's number counts its element's sites in the structure's order. The gradients are calculated with harder PAW data than usual, which can change the gradients at elements other than Bi by about a tenth.", "Spin–orbit coupling is left out, which can move the gradients at and beside In, Sn and Bi. In our tests it moved some heavy elements' by next to nothing, and Bi's in Bi₂Se₃ by over half.", "The remaining notes are on the crystal's structure and ground state.", "r²SCAN puts grey tin, the reference for Sn, about 0.1 eV per atom too far below white tin, the metal (against the real difference in Mehl et al., arXiv:2010.07168). So a metal's formation energy can be about 0.1 eV too high for each Sn atom, as our fit to measured intermetallics also finds, with a wide scatter. That changes its energy above the hull only where elemental Sn is a competing phase."], "caution": "Some of these results are doubtful; see the notes after them.", "values": {"sites": {"In1": {"Vzz_1e21_V_per_m2": 4.7, "asymmetry": 0.66, "isotope": "115In", "quadrupole_coupling_size_MHz": 87.7, "highest_NQR_line_MHz": 14.1}, "In2": {"Vzz_1e21_V_per_m2": 9.74, "asymmetry": 0.61, "isotope": "115In", "quadrupole_coupling_size_MHz": 182, "highest_NQR_line_MHz": 29.4}, "Sn1": {"Vzz_1e21_V_per_m2": 4.06, "asymmetry": 0.32}, "Sn2": {"Vzz_1e21_V_per_m2": null}, "Sn3": {"Vzz_1e21_V_per_m2": 8.8, "asymmetry": 0.79}, "Bi": {"Vzz_1e21_V_per_m2": 12.0, "asymmetry": 0.35, "Vzz_axis": "towards a neighbouring In", "isotope": "209Bi", "quadrupole_coupling_size_MHz": 123, "highest_NQR_line_MHz": 20.3}}}, "structure": {"cell": {"a": 8.468, "b": 6.275, "c": 8.612}, "sites": [["In", "2a", 0, -0.2362, 0], ["In", "4b", 0.2271, 0.9797, 0.3028], ["Sn", "2a", 0, -0.0012, 0.5755], ["Sn", "2a", 0, 0.4965, 0.5744], ["Sn", "4b", 0.2344, 0.4908, 0.3087], ["Bi", "2a", 0, 0.2671, 0.0814]], "relaxed_in": "r²SCAN", "starting_structure": "a calculated one from the Alexandria database"}, "ground_state": {"method": "r²SCAN", "program": "dft", "energy_above_hull_meV_per_atom": 108, "magnetic_order": "none"}, "notes_on_the_results": {"notes": ["In 10²¹ V/m², Vzz comes out as +1.83 (asymmetry 0.25) at Sn2. That isn't given as a value, since it changes much with the k-points.", "At Bi, a coarser mesh of k-points changes the gradient by 6%.", "By Löwdin's projections, Bi's p orbital along the axis of Vzz holds 0.99 electrons, and the two across it 1.05 each on average. These counts move charge from anions to cations, so they compare only between sites with like neighbours, and to about 0.03 electron. In our tests an imbalance of under 0.2 electron followed the gradient poorly.", "At In1, In2, Sn1 and Sn3, a coarser mesh of k-points may change the gradient by up to a quarter, or by 0.04 × 10²¹ V/m² where it is small.", "The remaining notes are on the crystal's structure and ground state.", "The crystal's relaxation moved far from the starting structure."]}, "run_times": {"this_property": ["r²SCAN single point with electric field gradients, 2 runs (16 atoms, 800 eV cutoff): 2.8 min (200 k-points) and 4.4 min (400 k-points) on 16 vCPUs (Intel Xeon).", "r²SCAN single point (16 atoms, 200 k-points): 18 s on 16 vCPUs (AMD EPYC).", "Together these used 2.0 vCPU-hours."]}}